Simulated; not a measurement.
{"formula": "BiMgZnO4", "space_group": "Imma", "property": "magnetic ground state among collinear orders", "method": {"name": "r²SCAN", "program": "dft", "known_error": "On insulators without a U in our tests, it told rightly whether a magnet has a net moment or is an antiferromagnet in 124 of 135, missed measured ordered moments by 0.4 μB on average, and gave an order to 9 of 22 that really have none. Its competing phases and elements may have used any of our builds. Put on one zero, their energies agreed within 0.13 meV per atom in nine of ten, but about one magnetic run in fifty ended in another state."}, "notes": ["The moments are spins alone, and a site's is that within a sphere whose radius is about 0.4 of its atom's shortest bond.", "A label such as O1 counts that element's sites, in the structure's order.", "The values leave out spin–orbit coupling.", "The gap of an oxide of Zn, Cd, In or tetravalent Sn in r²SCAN is often half the real one."], "caution": "Some of these results are doubtful; see the notes after them.", "values": {"magnetic_order": "antiferromagnetic", "kind_of_order_is_decided_in_this_method": true, "net_moment_μB_per_formula_unit": 0.0, "site_moments_μB": {"Bi": [0.09, -0.09], "O1": [0.14, -0.14]}, "list_of_orders": [{"order": "the ground state's order", "energy_meV_per_magnetic_atom": -5.7}, {"order": "parallel spins", "energy_meV_per_magnetic_atom": 0}, {"order": "no moments", "energy_meV_per_magnetic_atom": 2.6}]}, "structure": {"cell": {"a": 6.204, "b": 6.528, "c": 8.766}, "sites": [["Bi", "4a", 0, 0, 0], ["Mg", "4c", 0.25, 0.25, 0.25], ["Zn", "4e", 0, 0.25, 0.6345], ["O", "8h", 0, 0.0213, 0.2503], ["O", "8i", 0.2487, 0.25, 0.0103]], "relaxed_in": "r²SCAN", "starting_structure": "a calculated one from the Alexandria database"}, "ground_state": {"method": "r²SCAN", "program": "dft", "energy_above_hull_meV_per_atom": 128}, "notes_on_the_results": {"notes": ["By their coarse meshes of k-points, the list's energies can be several meV off.", "Spins are parallel out to 2.20 Å, and opposed in all of the O1–O1 pairs at 2.99 Å and in none at 3.10 Å. The spins form alternating (010) layers, 3.3 Å apart.", "This is the lowest state found from seven collinear starts. The list's distances and energies, per magnetic atom, are from rougher runs with fewer k-points, on the structure relaxed from parallel spins. With the two compared states relaxed and with the full k-points, this state lies 6.1 meV per magnetic atom below parallel spins. The atoms that count as magnetic here are all of the Bi and half of the O.", "By the formula's charges, its Bi has a partly filled s shell, so in the real crystal those ions may split into two valences, and have no moments. In our tests the lowest forms of BaBiO₃, SrBiO₃ and BiO₂ had two Bi sites and no moments."]}}